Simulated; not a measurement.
{"formula": "InAs", "space_group": "P6_3mc", "property": "second-order optical susceptibility", "method": {"name": "r²SCAN perturbation theory to third order, for the electrons at low frequency with the ions held, on the structure from r²SCAN+rVV10", "program": "The DFT code, with our own scripts for the figures over directions", "known_error": "The error of these figures isn't known, since our tests against measurement counted no such run."}, "notes": ["The response has local fields but no excitons, and keeps r²SCAN's own gap, which is about 0.2 eV on its k-mesh, though a mesh can miss the band edges."], "caution": "Some of these results are doubtful; see the notes after them.", "values": {"powder_d_pm_per_V": null, "largest_d_with_pump_and_harmonic_polarised_alike_pm_per_V": null}, "structure": {"cell": {"a": 4.291, "c": 7.054}, "sites": [["In", "2b", "1/3", "2/3", 0], ["As", "2b", "1/3", "2/3", 0.3742]], "relaxed_in": "r²SCAN+rVV10", "starting_structure": "a calculated one from the Open Quantum Materials Database"}, "ground_state": {"method": "r²SCAN+rVV10", "program": "dft", "energy_above_hull_meV_per_atom": 7, "magnetic_order": "none"}, "notes_on_the_results": {"notes": ["This run failed a check, so its figures are only in these notes, as calculated, and aren't given as values. In r²SCAN+rVV10 the gap is only 0.18 eV, which is too small for us to rely on a response of third order. In r²SCAN+rVV10 the least direct gap is only 0.18 eV, which is too small for us to rely on a response of third order. The program's own bound on the numerical error of its third-order response, in r²SCAN, stayed over a quarter of the largest entry on the meshes that were tried.", "d = χ⁽²⁾/2 in pm/V, with x along a and z along c: d₃₃ = +612, d₃₁ = +255, and symmetry gives the rest.", "Kurtz and Perry's root mean square over orientations, as for a powder, is 411 pm/V. With the pump and its harmonic polarised alike, d reaches 612 pm/V, along c.", "The electrons' refractive index at low frequency is 3.552 for light polarised across c and 3.563 along it. Miller's ratio, the powder's d over the cube of the mean susceptibility of 11.6, is 0.260 pm/V.", "The k-points, the basis and the real-space grids leave an error of up to about 48% of the largest entry of χ⁽²⁾. That is the program's own bound, whose part from the k-points was 2 to 25 times the true error in our tests.", "The remaining notes are on the crystal's structure and ground state.", "The crystal lies 7 meV per atom above another structure of this formula, a measured one (COD 1537448) in space group F-43m.", "In r²SCAN+rVV10, a gap as narrow as this crystal's is often half the real one, or less."]}, "run_times": {"this_property": ["r²SCAN DFPT Raman tensors and χ⁽²⁾ with their ground state, 2 runs (4 atoms): 12 min (144 k-points, 1,568-point k-mesh for the field's response in a reduced basis) and 16 min (245 k-points, 3,240-point k-mesh for the field's response in a reduced basis) on 16 vCPUs."]}}